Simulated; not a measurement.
{"formula": "LiNpCl5", "space_group": "C2/c", "property": "band gap", "method": {"name": "HSE06, without phonons or spin–orbit coupling", "program": "dft", "known_error": "We have no test on such magnets, and in our tests on four magnetic dioxides of actinides HSE06 missed the measured gap by 0.3 eV on average."}, "notes": ["The least direct gap is taken within one spin.", "Spin–orbit coupling, which is left out, splits a partly filled f shell, and may change this gap markedly.", "Coordinates of k are in the reciprocal axes of the conventional cell.", "The remaining notes are on the crystal's structure and ground state.", "A partly filled 5f shell has several states in r²SCAN, and a calculation can end in one that is up to 0.1 eV per atom above the lowest, with another gap and another ranking of the magnetic orders.", "The ground state's moments on neptunium are the spins alone, without the orbital moments that spin–orbit coupling brings. The real moments on neptunium, and their order, may be quite different, or they may vanish.", "r²SCAN puts the filled 5f levels of neptunium too high and the empty ones too low, so the real gap may be much wider than r²SCAN's, as it was by 1.5 to 2 eV in our tests of three dioxides.", "r²SCAN+rVV10 can choose the wrong magnetic order, or give one to a crystal that really has none."], "caution": "The crystal's structure or ground state is in some doubt; see the notes after the results.", "structure": {"cell": {"a": 10.145, "b": 8.986, "c": 10.083, "beta": 118.38}, "sites": [["Li", "4e", 0, 0.148, 0.25], ["Np", "4c", 0.25, 0.25, 0], ["Cl", "4e", 0, 0.6695, 0.25], ["Cl", "8f", 0.1194, 0.3133, 0.1576], ["Cl", "8f", 0.1666, -0.024, 0.9731]], "relaxed_in": "r²SCAN+rVV10", "starting_structure": "a calculated one from the Alexandria database"}, "values": {"band_gap_eV": 3.19, "gap_type": "indirect, but nearly direct", "valence_top_at": "zone-boundary point k = (0, 1, 0)", "conduction_bottom_at": "zone-boundary point k = (0.5, 0.5, −0.5)", "least_direct_gap_eV": 3.2, "least_direct_gap_at": "zone-boundary point k = (0, 1, 0)", "band_gap_with_spin_orbit_eV": null}, "ground_state": {"method": "r²SCAN+rVV10", "program": "dft", "energy_above_hull_meV_per_atom": 47, "band_gap_eV": 1.45, "band_gap_with_spin_orbit_eV": 1.34, "magnetic_order": "ferromagnetic", "kind_of_order_is_decided_in_this_method": false}, "notes_on_the_results": {"notes": ["Both edges belong to the majority spin.", "HSE06 with spin–orbit coupling isn't set up here for magnets. The change that the coupling makes in r²SCAN+rVV10 would leave a gap of 3.08 eV, but what it does to this partly filled shell there needn't hold in HSE06.", "The remaining notes are on the crystal's structure and ground state.", "The magnetic order is undecided, since the lowest states are too close to rank with confidence.", "The gap depends on the order: in r²SCAN+rVV10 and on the same k-points, another state, with opposed spins and no net moment, has a gap that is 0.09 eV wider."]}, "run_times": {"this_property": ["HSE06 single point with band energies, 2 runs (14 atoms, 18 k-points, bands at 4 k-points, spin-polarised): 4.5 to 6.1 min each on 16 vCPUs (Intel Xeon).", "PBEsol+U single point, 2 runs (14 atoms, 9 k-points, spin-polarised): 20 to 75 s each on 4 vCPUs (Intel Xeon).", "PBEsol+U search for the lowest filling of the orbitals (14 atoms, 9 k-points, spin-polarised, light settings): 2.6 min on 4 vCPUs (Intel Xeon).", "Together these used 3.1 vCPU-hours."]}}